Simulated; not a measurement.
{"material": "amorphous SiO₂/largely crystalline HfO₂ with an oxide layer of 75% Sn and 25% Tc", "family": "dipole layers between amorphous silica and largely crystalline hafnia", "design": {"dopant": "Tc", "codopant": "Sn", "share": 75}, "added_cations_1e14_per_cm2": {"Sn": 5.44, "Tc": 1.81}, "method": "Learned potentials made this structure. NEP89 quenched the two films, and PET-MAD relaxed them, and then, with every mass set to 25 u, melted the middle of the stack at 5000 K, held it at 3200 K for 4.5 ps, cooled it to 1400 K in 9 ps and then to 100 K, and relaxed it. r²SCAN at 500 eV (PAW, Γ point, dipole correction) then relaxed it for up to 12 steps, towards 0.12 eV/Å. Atoms tagged 0 stayed where the potentials put them, and those tagged 2 moved as one body. The undoped stacks' and crystalline oxides' values were calculated beforehand in the DFT code, with the same PAW files. A threshold shift is the vacuum step of a blank, which is the same stack with a layer of HfO₂, less this stack's. In trials with Tc alone, no chain of bonds joined the silica to the hafnia in 8 of 11 cells. The shift of such a cell is that of two separate faces with the oxide between them, and not of a bonded gate stack.", "check_against_measurements": "This method missed its check: for six elements, differences between mean shifts were 0.32 V off, where 0.25 was allowed and predicting no change gives 0.44. That supports a large change's direction, and not its size. The other quantities are unchecked. No measured shift was compared for Sn. No measured shift was compared for Tc.", "limits": "There is no silicon channel, gate metal or fixed charge, and the layer was put at the interface by hand. The potentials have no explicit long-range electrostatics. PET-MAD's energies favour large dipoles more than r²SCAN's do, so it probably exaggerates differences between layers. The slab's free faces can set its gap. The melt's height is fixed by an assumed volume for each oxide, which the added thickness mostly repeats.", "note": "This is one small glass. Its step scatters from glass to glass by 0.6 to 1.2 V, depending on the layer, so only the mean of many is a prediction. A state's shares are as the DFT code divides it among the atoms, and another division would give other shares.", "zero_of_the_shifts": "The blank only adds HfO₂ to HfO₂, which should shift nothing, yet its vacuum step lies 0.26 ± 0.05 V from that of the stack with no layer, for an unknown cause. So the zero of these shifts is unsure by about that much, and those from the blank were mostly more negative than the measured ones.", "threshold_shift_of_all_cells_V": {"mean": 0.016, "standard_error": 0.079, "cells": 110, "mean_from_the_stack_with_no_layer": 0.303}, "r2SCAN": {"vacuum_step_hafnia_less_silica_eV": 0.064, "slab_gap_eV": 0.385, "highest_filled_state_shares": {"O": 0.96, "Si": 0.0, "Hf": 0.04, "Sn": 0.0, "Tc": 0.0}, "lowest_empty_state_shares": {"O": 0.48, "Si": 0.0, "Hf": 0.02, "Sn": 0.02, "Tc": 0.49}, "threshold_shift_V": -1.294, "largest_force_left_eV_per_angstrom": 0.102, "dopants": {"Sn": {"effective_coordination_number": 4.46, "oxygen_bond_angstrom": 2.008, "share_of_its_oxygens_on_Si": 0.08, "share_of_its_oxygens_on_Hf": 0.75}, "Tc": {"effective_coordination_number": 4.37, "oxygen_bond_angstrom": 1.764, "share_of_its_oxygens_on_Si": 0.0, "share_of_its_oxygens_on_Hf": 0.6}}, "Si_O_Si_bridges": 47, "oxygens_on_one_Si": 2, "O_O_bonds": 0}, "structure_from_the_learned_potentials": {"cell_angstrom": [10.5, 10.5, 30.0], "elements": "O Si O O Si Si O O O O O Si O Si O Si O O Si O O O O Si Si O Si O Si O Si O O O Si Si O O Si O O O Si O Si O Si Si Si O O O Si Si O O O Si O O O O O O O Si O O O O O O O O O Hf Hf O O O O O O O O Hf O O O O O O O Hf O O O O O O Hf Hf O O O O Hf O Hf Hf O O O Hf Hf O O O O Hf O O O Hf O Hf O O O Hf Hf Hf O Hf O Hf O Hf Hf Hf Hf O O Hf O O O O O O O O Sn O O Sn O O O O O O Tc Sn Sn O O Sn O Sn Tc", "tags": "100000110010011000101101101111001010101110010001001100001110001000001010212211122222122112221212211112211111122111121221112122222222221111221111111111111111111111111111111", "positions_angstrom": [[8.502, 9.305, 9.584], [5.124, 1.172, 6.176], [5.323, 3.706, 8.514], [8.865, 1.651, 5.879], [7.66, 2.62, 6.398], [10.136, 1.412, 6.849], [7.804, 1.345, 12.322], [3.85, 0.325, 10.328], [8.237, 4.099, 6.146], [4.528, 6.225, 8.52], [0.522, 8.526, 12.304], [8.641, 9.618, 8.006], [7.549, 8.554, 5.154], [3.682, 0.856, 11.85], [3.335, 2.412, 11.693], [0.167, 6.698, 8.54], [8.772, 8.165, 7.304], [3.753, 8.69, 8.981], [2.864, 9.985, 9.363], [9.89, 0.076, 7.728], [10.113, 4.252, 10.195], [4.816, 6.265, 15.25], [0.75, 8.021, 7.744], [0.654, 7.081, 11.573], [1.088, 9.969, 11.819], [2.434, 0.303, 8.04], [7.328, 8.625, 10.491], [7.861, 7.679, 11.684], [2.422, 3.307, 10.77], [3.291, 4.354, 9.918], [5.025, 7.752, 8.565], [9.002, 6.321, 5.336], [6.213, 1.846, 10.256], [10.246, 2.674, 7.878], [9.315, 1.668, 11.854], [6.013, 2.256, 8.711], [10.413, 0.533, 12.196], [3.163, 4.462, 7.117], [10.359, 2.802, 9.471], [1.605, 4.155, 11.911], [6.535, 9.851, 11.147], [3.552, 1.296, 5.796], [1.809, 5.321, 6.814], [2.456, 0.038, 12.539], [9.44, 5.14, 6.364], [1.423, 5.681, 8.368], [2.34, 0.419, 6.43], [10.467, 4.384, 11.803], [8.935, 7.883, 5.696], [7.305, 10.165, 7.282], [1.5, 9.764, 10.245], [9.724, 3.126, 12.504], [4.047, 4.688, 8.509], [1.264, 8.144, 6.195], [5.156, 1.198, 7.814], [0.493, 4.634, 6.094], [6.282, 7.837, 9.557], [6.441, 0.887, 11.561], [9.349, 1.791, 10.225], [9.471, 5.82, 7.842], [0.996, 1.225, 6.024], [10.416, 8.448, 5.291], [10.274, 5.892, 12.338], [2.024, 6.709, 5.948], [6.22, 2.295, 5.686], [6.49, 9.203, 6.233], [7.465, 2.416, 8.002], [5.609, 8.139, 7.089], [10.496, 7.117, 10.078], [2.268, 9.375, 5.908], [1.409, 2.439, 9.865], [5.518, 10.246, 5.499], [4.313, 5.081, 24.796], [10.246, 4.407, 15.688], [6.798, 10.33, 23.028], [8.272, 3.33, 24.415], [9.298, 5.157, 19.786], [7.846, 6.719, 20.137], [3.071, 2.447, 19.63], [1.548, 3.327, 23.029], [4.315, 8.579, 24.792], [6.795, 3.331, 23.032], [9.52, 3.338, 22.828], [4.316, 1.58, 24.793], [0.188, 9.092, 21.168], [5.683, 5.081, 23.322], [4.273, 10.332, 22.835], [5.833, 1.4, 18.402], [5.17, 2.924, 16.232], [1.548, 6.827, 23.031], [1.873, 1.575, 24.843], [9.568, 1.582, 24.781], [5.042, 3.89, 18.711], [0.434, 5.077, 23.314], [0.122, 0.428, 18.044], [7.127, 8.581, 24.844], [1.872, 5.074, 24.844], [0.198, 3.54, 19.033], [3.562, 8.588, 14.095], [2.619, 8.234, 21.39], [1.432, 3.239, 20.591], [0.437, 8.576, 23.312], [4.269, 6.832, 22.837], [5.651, 5.162, 21.158], [8.143, 10.452, 19.754], [5.868, 9.112, 18.472], [0.362, 7.508, 17.755], [8.464, 1.912, 17.868], [6.687, 8.576, 16.566], [0.438, 1.576, 23.311], [7.128, 1.579, 24.842], [5.607, 1.699, 21.127], [10.468, 6.993, 19.867], [9.025, 8.419, 20.414], [2.013, 9.958, 20.804], [1.873, 8.578, 24.843], [2.412, 6.205, 14.427], [6.797, 6.83, 23.033], [1.55, 10.327, 23.026], [3.841, 2.197, 17.639], [1.798, 8.716, 18.966], [2.907, 4.769, 20.765], [9.566, 5.082, 24.788], [6.763, 3.186, 17.941], [9.568, 8.578, 24.784], [8.274, 6.828, 24.416], [4.268, 3.335, 22.838], [9.52, 6.831, 22.827], [7.126, 5.08, 24.846], [3.018, 3.326, 24.422], [8.274, 10.328, 24.413], [5.685, 1.579, 23.321], [9.523, 10.33, 22.827], [3.02, 10.326, 24.419], [9.327, 8.727, 18.476], [8.78, 5.78, 15.865], [1.016, 1.396, 21.18], [2.188, 6.644, 20.274], [3.02, 6.826, 24.422], [5.686, 8.58, 23.321], [3.662, 9.086, 18.12], [6.235, 8.763, 21.113], [1.709, 5.961, 18.217], [4.605, 3.496, 20.609], [9.62, 5.667, 17.862], [10.022, 7.348, 15.977], [3.845, 10.188, 19.87], [7.78, 3.97, 19.427], [4.663, 8.316, 16.494], [0.352, 4.922, 21.175], [5.143, 0.896, 12.55], [4.074, 7.117, 19.383], [0.849, 4.324, 17.282], [2.234, 6.707, 11.542], [5.001, 6.881, 12.258], [5.857, 0.054, 19.956], [6.763, 8.586, 14.579], [3.397, 0.319, 17.255], [2.218, 8.008, 16.519], [7.343, 5.614, 14.171], [7.333, 4.224, 16.293], [2.359, 3.199, 16.888], [3.41, 7.455, 15.295], [3.479, 5.713, 12.711], [5.726, 4.431, 15.027], [7.359, 6.862, 16.896], [4.559, 4.202, 13.406], [5.82, 6.956, 20.323], [8.168, 10.119, 16.688], [6.673, 7.23, 13.202], [8.961, 0.268, 18.115]]}, "structure_after_r2SCAN": {"cell_angstrom": [10.5, 10.5, 30.0], "elements": "O Si O O Si Si O O O O O Si O Si O Si O O Si O O O O Si Si O Si O Si O Si O O O Si Si O O Si O O O Si O Si O Si Si Si O O O Si Si O O O Si O O O O O O O Si O O O O O O O O O Hf Hf O O O O O O O O Hf O O O O O O O Hf O O O O O O Hf Hf O O O O Hf O Hf Hf O O O Hf Hf O O O O Hf O O O Hf O Hf O O O Hf Hf Hf O Hf O Hf O Hf Hf Hf Hf O O Hf O O O O O O O O Sn O O Sn O O O O O O Tc Sn Sn O O Sn O Sn Tc", "tags": "100000110010011000101101101111001010101110010001001100001110001000001010212211122222122112221212211112211111122111121221112122222222221111221111111111111111111111111111111", "positions_angstrom": [[8.491, 9.339, 9.587], [5.124, 1.172, 6.176], [5.323, 3.706, 8.514], [8.865, 1.651, 5.879], [7.66, 2.62, 6.398], [10.136, 1.412, 6.849], [7.77, 1.349, 12.307], [3.814, 0.354, 10.325], [8.237, 4.099, 6.146], [4.528, 6.225, 8.52], [0.474, 8.559, 12.289], [8.641, 9.618, 8.006], [7.549, 8.554, 5.154], [3.642, 0.891, 11.843], [3.325, 2.451, 11.702], [0.167, 6.698, 8.54], [8.772, 8.165, 7.304], [3.753, 8.69, 8.981], [2.855, 9.981, 9.363], [9.89, 0.076, 7.728], [10.103, 4.277, 10.176], [4.56, 6.517, 15.176], [0.75, 8.021, 7.744], [0.555, 7.128, 11.53], [1.044, 9.999, 11.79], [2.434, 0.303, 8.04], [7.307, 8.665, 10.474], [7.8, 7.768, 11.715], [2.403, 3.339, 10.782], [3.274, 4.365, 9.907], [5.025, 7.752, 8.565], [9.002, 6.321, 5.336], [6.188, 1.869, 10.259], [10.246, 2.674, 7.878], [9.275, 1.696, 11.835], [6.013, 2.256, 8.711], [10.363, 0.552, 12.154], [3.163, 4.462, 7.117], [10.345, 2.819, 9.472], [1.577, 4.202, 11.905], [6.468, 9.88, 11.099], [3.552, 1.296, 5.796], [1.809, 5.321, 6.814], [2.388, 0.104, 12.508], [9.44, 5.14, 6.364], [1.423, 5.681, 8.368], [2.34, 0.419, 6.43], [10.437, 4.415, 11.787], [8.935, 7.883, 5.696], [7.305, 10.165, 7.282], [1.482, 9.756, 10.229], [9.692, 3.152, 12.48], [4.047, 4.688, 8.509], [1.264, 8.144, 6.195], [5.156, 1.198, 7.814], [0.493, 4.634, 6.094], [6.29, 7.841, 9.542], [6.4, 0.905, 11.558], [9.307, 1.828, 10.209], [9.471, 5.82, 7.842], [0.996, 1.225, 6.024], [10.416, 8.448, 5.291], [10.221, 5.925, 12.305], [2.024, 6.709, 5.948], [6.22, 2.295, 5.686], [6.49, 9.203, 6.233], [7.465, 2.416, 8.002], [5.609, 8.139, 7.089], [10.387, 7.158, 10.044], [2.268, 9.375, 5.908], [1.385, 2.453, 9.896], [5.518, 10.246, 5.499], [3.884, 5.47, 24.65], [9.991, 4.805, 15.58], [6.369, 10.719, 22.882], [7.844, 3.719, 24.269], [8.947, 5.546, 19.677], [7.495, 7.091, 20.008], [2.716, 2.815, 19.494], [1.119, 3.716, 22.883], [3.887, 8.968, 24.646], [6.366, 3.72, 22.886], [9.091, 3.728, 22.682], [3.887, 1.969, 24.647], [-0.168, 9.53, 20.992], [5.254, 5.47, 23.176], [3.844, 10.721, 22.689], [5.534, 1.729, 18.278], [4.906, 3.244, 16.139], [1.119, 7.216, 22.885], [1.444, 1.964, 24.697], [9.139, 1.971, 24.635], [4.727, 4.224, 18.595], [0.006, 5.466, 23.168], [-0.208, 0.709, 17.932], [6.698, 8.97, 24.698], [1.444, 5.464, 24.698], [-0.117, 3.933, 18.884], [3.406, 8.808, 13.968], [2.233, 8.635, 21.254], [1.071, 3.625, 20.469], [0.009, 8.965, 23.166], [3.84, 7.221, 22.691], [5.275, 5.543, 21.012], [7.807, 10.813, 19.658], [5.527, 9.493, 18.336], [0.007, 7.901, 17.663], [8.209, 2.27, 17.818], [6.366, 8.933, 16.465], [0.009, 1.965, 23.165], [6.7, 1.968, 24.696], [5.216, 2.076, 20.986], [10.135, 7.383, 19.77], [8.672, 8.809, 20.332], [1.67, 10.385, 20.722], [1.444, 8.967, 24.697], [2.226, 6.438, 14.26], [6.368, 7.219, 22.887], [1.122, 10.716, 22.88], [3.525, 2.543, 17.526], [1.457, 9.086, 18.781], [2.534, 5.15, 20.615], [9.137, 5.471, 24.642], [6.459, 3.517, 17.88], [9.139, 8.967, 24.638], [7.845, 7.217, 24.27], [3.839, 3.724, 22.692], [9.092, 7.22, 22.681], [6.697, 5.469, 24.7], [2.59, 3.715, 24.276], [7.845, 10.717, 24.267], [5.256, 1.968, 23.175], [9.095, 10.72, 22.681], [2.591, 10.715, 24.273], [8.94, 9.084, 18.372], [8.514, 6.147, 15.795], [0.641, 1.787, 21.031], [1.834, 7.04, 20.176], [2.591, 7.215, 24.276], [5.257, 8.969, 23.175], [3.326, 9.456, 18.003], [5.883, 9.143, 20.972], [1.383, 6.359, 18.078], [4.223, 3.882, 20.494], [9.282, 6.069, 17.758], [9.699, 7.754, 15.859], [3.494, 10.558, 19.723], [7.46, 4.319, 19.348], [4.335, 8.576, 16.402], [-0.035, 5.286, 21.044], [5.104, 0.908, 12.544], [3.726, 7.519, 19.266], [0.591, 4.706, 17.173], [2.124, 6.754, 11.38], [4.824, 7.117, 12.145], [5.505, 0.425, 19.855], [6.446, 8.92, 14.462], [3.097, 0.666, 17.087], [1.853, 8.309, 16.246], [7.102, 5.91, 14.112], [7.093, 4.559, 16.255], [2.085, 3.58, 16.733], [3.126, 7.718, 15.188], [3.364, 5.891, 12.621], [5.518, 4.733, 14.981], [7.046, 7.242, 16.796], [4.447, 4.42, 13.317], [5.478, 7.331, 20.195], [7.839, 10.49, 16.569], [6.447, 7.515, 13.142], [8.622, 0.606, 18.017]]}, "run_times": ["melt and quench of 2 cells with the learned potential PET-MAD, 64 runs (171 atoms): 4,347 to 7,940 s each on 4 vCPUs (AMD EPYC).", "r²SCAN relaxation, 126 runs (171 atoms): 133 to 1,594 s each on 16 vCPUs (AMD EPYC, Intel Xeon).", "HSE06 single point, 4 runs (171 atoms): 742 to 1,314 s each on 16 vCPUs (AMD EPYC)."]}